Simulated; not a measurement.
{"formula": "La2Ir2Ge", "space_group": "C2/c", "property": "plasma frequency and Fermi velocity", "method": {"name": "r²SCAN", "program": "The DFT code and BoltzTraP2 26.3.1", "known_error": "In our tests on 28 metals, its plasma frequencies missed the measured ones by 13% in the median and were mostly too high, most of all in the magnets Fe and FeSn, at 1.7 and 2.6 times the measured."}, "notes": ["BoltzTraP2 interpolated the bands from 690 irreducible k-points. The sums over the Fermi surface are at 300 K, without spin–orbit coupling. The plasma frequency is Drude's, unscreened. All electrons are taken to have one mean free path λ, which isn't calculated. Correlations that make electrons heavier are left out."], "structure": {"cell": {"a": 9.984, "b": 5.7, "c": 7.985, "beta": 103.58}, "sites": [["La", "8f", 0.1473, 0.1503, 0.1478], ["Ir", "8f", 0.1335, 0.3714, 0.4962], ["Ge", "4e", 0, 0.6335, 0.25]], "relaxed_in": "r²SCAN", "starting_structure": "a calculated one from the Alexandria database"}, "values": {"plasma_frequency_eV": 2.33, "rms_fermi_velocity_1e5_m_per_s": 2.85, "resistivity_times_mean_free_path_1e-16_ohm_m2": 27.7, "lowest_plasma_frequency_eV": 2.11, "highest_plasma_frequency_eV": 2.71, "resistivity_times_mean_free_path_along_best_axis_1e-16_ohm_m2": 21.3, "resistivity_times_mean_free_path_along_worst_axis_1e-16_ohm_m2": 33.0}, "ground_state": {"method": "r²SCAN", "program": "dft", "energy_above_hull_meV_per_atom": 21, "magnetic_order": "none"}, "notes_on_the_results": {"notes": ["The plasma frequency is 2.71 eV at 11° from c, 2.12 along b and 2.11 at 11° from the normal to the bc plane, with a root mean square of 2.33. On their own k-mesh, these sums have 0.57 states per eV and atom at the Fermi level.", "The resistivity times λ is 21.3 × 10⁻¹⁶ Ω m² at 11° from c, 32.2 along b and 33.0 at 11° from the normal to the bc plane, with a harmonic mean of 27.7."]}, "run_times": {"this_property": ["r²SCAN single point with band energies, 5 runs (10 atoms, 200 k-points): from 14 s (bands at 93 k-points) to 37 s (bands at 690 k-points) on 16 vCPUs (AMD EPYC), summing to 2.2 min.", "BoltzTraP2, band interpolation and Boltzmann transport, 3 runs (10 atoms, 5 bands): from 3 s (93 irreducible k-points) to 5 s (690 irreducible k-points) on 4 vCPUs (AMD EPYC), summing to 11 s.", "Together these used 35 vCPU-minutes."]}}